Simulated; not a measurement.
{"formula": "BaZr(BO3)2", "space_group": "R-3", "property": "core-level shift in X-ray photoemission", "of": {"line": "Zr 3d", "reference": "zirconium, in space group 194"}, "method": {"name": "r²SCAN without spin–orbit coupling, with a core electron taken out of one atom in a supercell of 80 atoms, and the valence electrons relaxed (ΔSCF). Our own script subtracts the reference crystal's result", "program": "VASP 6.6.1, with our DFT code and pydefect 0.10.1 for a charged supercell's images", "known_error": "In our tests on 16 lines of oxides with a gap, 11 shifts were 0.4 to 1.5 eV above the measured ones, by 1.1 on average, and the others, which were Ti's and those of the narrow-gap Bi₂O₂Se, were up to 0.8 below them."}, "notes": ["The hole leaves the supercell charged. The screening part includes a correction of +0.61 eV for its periodic images, with the electrons' permittivity of 2.9 to 3.4 that our DFT code gives in r²SCAN.", "Counted from the valence band's top, as the known error's measurements of such crystals are too, a shift tells as much of that top as of the atom's charge. Counted from the Fermi level, as most spectra are, the line would lie higher by up to that top's real distance from the conduction band. The top is r²SCAN's, whose error differs between kinds of state, so a small shift between two crystals with unlike tops may be the functional's.", "A positive shift is a higher binding energy than the reference's. The initial-state part is from the level's depth in the ground state, and the screening part is positive where the hole is screened less well than in the reference. Satellites, vibrations and surfaces are left out.", "The level's depth is from the crystal's own cell, and the screening part from two runs of the supercell with the same settings, with the hole and without. There the hole's atom is a species of its own, and the others may have softer PAW files.", "The reference was calculated at its measured structure.", "The remaining notes are on the crystal's structure and ground state.", "The gap in r²SCAN is typically 20 to 30% too narrow, by our tests."], "structure": {"cell": {"a": 5.182, "c": 16.957}, "sites": [["Ba", "3a", 0, 0, 0], ["Zr", "3b", 0, 0, 0.5], ["B", "6c", 0, 0, 0.2384], ["O", "18f", 0.0345, 0.4619, 0.9066]], "relaxed_in": "r²SCAN", "starting_structure": "a calculated one from the Alexandria database"}, "values": {"binding_energy_from_the_valence_band_top_eV": 180.1, "binding_energy_shift_eV": 1.3, "initial_state_part_eV": -1.22, "screening_part_eV": 2.52, "counted_from": "the valence band's top", "reference_counted_from": "the Fermi level"}, "ground_state": {"method": "r²SCAN", "program": "our DFT code", "energy_above_hull_meV_per_atom": 0, "magnetic_order": "none"}, "run_times": {"this_property": ["Our DFT code, r²SCAN DFPT permittivity and Born charges with their ground state (10 atoms, 81 k-points, further k-points of its own for the field's response): 8 s on 16 vCPUs (Intel Xeon).", "pydefect, image-charge correction: 2 s on 4 vCPUs (AMD EPYC).", "Its runs, timed or not, include those on its reference."]}}